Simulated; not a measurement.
{"formula": "Ga5As3Se3", "space_group": "Pmm2", "property": "point defect", "of": {"defect": "Mg on Ga's site", "site": ["Ga", "2g", 0, 0.3419, 0.0079]}, "method": {"name": "DD-RSH-CAM supercell at one k-point, with the atoms held where r²SCAN+rVV10 left them after a search in PBEsol, and corrected for its size", "program": "VASP 6.6.1, with our DFT code for the band gap and the permittivities, and pydefect 0.10.1 for the correction", "known_error": "Four deep acceptors' levels were 0.4 to 1.2 eV deeper than measured."}, "notes": ["VASP then ran DD-RSH-CAM on four of the defect's structures and on the perfect cell, with the atoms held. Those are the states that were stable in r²SCAN or might become so, and the hybrid hasn't tested any other charge. The valence-band top is the perfect cell's highest level, moved by r²SCAN's step from its k-point to the true top, and the gap of 1.7 eV is DD-RSH-CAM's by our DFT code. DD-RSH-CAM's share of exact exchange falls from 100% at short range to 11% at long range, which is the inverse of the crystal's electronic permittivity, and is half way between at 0.4 Å.", "This Mg has no valence electron left to give once the defect's charge is −1, so at +1 the further holes are on the host's atoms. Only the nearest neighbours are listed, so longer bonds may be left out."], "caution": "Some of these results are doubtful; see the notes after them.", "values": {"host_band_gap_eV": 1.69, "stable_charges": [1, 0, -1], "further_charges_may_be_stable": true, "transition_levels": [{"charges": "+1/0", "above_valence_band_eV": 0.31, "below_conduction_band_eV": 1.39}, {"charges": "0/-1", "above_valence_band_eV": 0.56, "below_conduction_band_eV": 1.13}]}, "structure": {"cell": {"a": 3.932, "b": 11.768, "c": 5.62}, "sites": [["Ga", "1a", 0, 0, 0], ["Ga", "2g", 0, 0.3419, 0.0079], ["Ga", "2h", 0.5, 0.1695, 0.5033], ["As", "1c", 0.5, 0, 0.2541], ["As", "2g", 0, 0.1718, 0.7573], ["Se", "1b", 0, 0.5, 0.7553], ["Se", "2h", 0.5, 0.3454, 0.2768]], "relaxed_in": "r²SCAN+rVV10", "starting_structure": "a calculated one, made by putting other elements into a structure from the Materials Project or the Crystallography Open Database and relaxing it with the learned potential PET-OMat"}, "ground_state": {"method": "r²SCAN+rVV10", "program": "our DFT code", "energy_above_hull_meV_per_atom": 7, "magnetic_order": "none"}, "notes_on_the_results": {"notes": ["Charges from +1 to −1 were calculated, in a supercell of 55 atoms whose images lie 9.7 Å apart. There, at one mean-value k-point, away from Γ, VASP relaxed eleven defect structures with PBEsol, and then, with r²SCAN+rVV10, the best at each charge that the defect held. A relaxation stops, often at its first step in the second functional, once it is predicted to gain under 4 meV more in the first or 8 meV in the second, and that gain is counted. One that runs out of steps may have up to 50 meV left. The size correction (after Kumagai and Oba) uses a static permittivity of 11.1 to 12.8 by axis. Of three sites it is on the one that is lowest at a charge of −1, by 0.35 and 0.62 eV in PBEsol. Its other charges were started only there, and on another site its levels may differ.", "As the Fermi level rises through the gap, the defect's charge goes from +1 to 0, then −1. (+1/0) lies 0.31 eV above the valence-band top and 1.39 eV below the conduction-band bottom. (0/−1) lies 0.56 eV above the valence-band top and 1.13 eV below the conduction-band bottom.", "Counting from the valence-band top, the study from r²SCAN+rVV10's energies, in HSE06's gap of 1.5 eV, has (0/−1) at 0.54 eV. That puts (0/−1) 0.93 eV below HSE06's conduction-band bottom. That study's energy at a charge of 0 isn't plain r²SCAN's, whose self-interaction tends to spread a carrier. The trapped hole's energy is taken from its orbital, as calculated in the same structure without that carrier.", "At a charge of −1, it has 3 Se at 2.45 to 2.59 Å and 1 As at 2.58 Å, where Ga had 3 Se at 2.34 to 2.48 Å and 1 As at 2.45 Å. At a charge of 0, with one unpaired electron and 78% of the atoms' spin on two Se, it has 3 Se at 2.51 to 2.58 Å and 1 As at 2.59 Å, where Ga had 3 Se at 2.34 to 2.48 Å and 1 As at 2.45 Å. At a charge of +1, it has 3 Se at 2.56 to 2.63 Å and 1 As at 2.58 Å, where Ga had 3 Se at 2.34 to 2.48 Å and 1 As at 2.45 Å, and one Se atom has moved 0.9 Å off its site, and two Se have formed a bond of 2.47 Å.", "With self-interaction taken out, the study in r²SCAN traps a hole 0.54 eV from the valence-band top, at a charge of 0. Methods can differ by half an eV or more on such a carrier, even on one structure.", "No starting structure put a second hole into the first one's distortion, so a state with two may lie lower than any here, which would deepen its level or add one.", "The remaining notes are on the crystal's structure and ground state.", "At its size, the gap in r²SCAN+rVV10 is typically 20 to 40% too narrow, by our tests, and can be under half the real one."]}, "run_times": {"this_property": ["Our DFT code, r²SCAN DFPT permittivity and Born charges with their ground state (11 atoms, 100 k-points, further k-points of its own for the field's response): 2.4 min on 4 vCPUs (AMD EPYC 9R45).", "Our DFT code, RPA@r²SCAN dielectric matrix at one q-point with its ground state (11 atoms, 4 k-points, 1,085 empty bands, 150 eV screening cutoff): 90 s on 16 vCPUs (Intel Xeon).", "Our DFT code, DD-RSH-CAM single point (11 atoms, 64 k-points): 1.7 min on 16 vCPUs (Intel Xeon).", "Our DFT code, DD-RSH-CAM's screened stand-in single point with band energies (11 atoms, 64 k-points, bands at 1 k-point): 4.1 min on 16 vCPUs (Intel Xeon).", "Our DFT code, r²SCAN single point, 2 runs (11 atoms): 19 s (32 k-points) and 36 s (140 k-points) on 4 vCPUs (AMD EPYC).", "Our DFT code, r²SCAN single point with band energies (11 atoms, 100 k-points, bands at 118 k-points): 21 s on 16 vCPUs (AMD EPYC).", "Our DFT code, r²SCAN single point with band energies (11 atoms, 100 k-points, bands at 26 k-points): 25 s on 4 vCPUs (AMD EPYC).", "Our DFT code, HSE06 single point with band energies (11 atoms, 64 k-points, bands at 1 k-point): 3.2 min on 16 vCPUs (Intel Xeon).", "Our DFT code, r²SCAN single point with band energies (11 atoms, 72 k-points, bands at 4 k-points): 24 s on 4 vCPUs (Intel Xeon).", "Our DFT code, r²SCAN DFPT Γ-point phonons, permittivity and Born charges with their ground state (11 atoms, 100 k-points, further k-points of its own for the field's response): 3.0 min on 16 vCPUs (Intel Xeon).", "pydefect, finite-size charge corrections, 15 runs: 1 to 2 s each on 4 vCPUs, summing to 28 s.", "Its runs, timed or not, include those on the perfect crystal, and the semilocal search for the defect's structures."]}}